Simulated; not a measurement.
{"formula": "Rh2Ir7Pt", "space_group": "P-1", "property": "optical response and colour of a metal", "method": {"name": "r²SCAN", "program": "dft", "known_error": "In our tests on 21 metals, its reflectance near 633 nm missed the measured one by 4 percentage points in the median, but by 19 to 28 in copper, TiN and AuAl₂, and in an earlier test by 38 in VN."}, "notes": ["The spectrum is that of independent particles, without local fields or spin–orbit coupling. The free electrons' damping isn't calculated, but taken as 0.1 eV. The transitions between bands are smeared by 0.1 eV, and their lifetimes, which would smooth peaks and dips, are left out.", "A reflectance is a flat surface's at normal incidence, and the colour is that of its mirror reflection in daylight. They and ε are means over polarisations. The film is free-standing and has that mean ε, and the sunlight is AM1.5G. The sphere is far smaller than the wavelength, and a value for a range is a mean over photon energy.", "The lowest plasmon is taken as the first energy at which ε₁ rises through zero with an ε₂ under 2, or under 5 if that zero is sharp."], "structure": {"cell": {"a": 4.706, "b": 4.705, "c": 7.195, "alpha": 102.58, "beta": 109.07, "gamma": 99.58}, "sites": [["Rh", "2i", 0.4024, 0.7022, 0.9034], ["Ir", "1a", 0, 0, 0], ["Ir", "2i", 0.2015, 0.1003, 0.7015], ["Ir", "2i", 0.2021, 0.6012, 0.1985], ["Ir", "2i", 0.3969, 0.1951, 0.3978], ["Pt", "1g", 0, 0.5, 0.5]], "relaxed_in": "r²SCAN", "starting_structure": "a calculated one from the Alexandria database"}, "values": {"unscreened_plasma_energy_of_free_electrons_eV": 7.94, "least_unscreened_plasma_energy_over_polarisations_eV": 7.4, "polarisation_of_plasmon_and_onset": "in the direction in which the crystal conducts best", "lowest_plasmon_eV": null, "interband_onset_eV": null, "reflectance_percent": {"450 nm": 76, "550 nm": 76, "633 nm": 77, "650 nm": 77}, "permittivity_at_633_nm": {"ε1": -26, "ε2": 36}, "interband_ε2": {"0.5 eV": 183, "0.75 eV": 88, "1 eV": 56, "1.25 eV": 45, "1.5 eV": 40, "2 eV": 34, "3 eV": 17, "5 eV": 4.8}, "plasmonic_quality_−ε1/ε2_at_633_nm": 0.74, "colour_CIELAB": {"L*": 90, "a*": 0, "b*": 0, "C*": 0}, "sunlight_absorbed_by_an_opaque_piece_percent": 19, "daylight_through_a_10_nm_film_percent": 9, "width_of_hyperbolic_range_eV": 0.0, "absorption_of_a_small_sphere_in_water_um2_per_um3": {"400 to 700 nm": 6.9, "700 to 1350 nm": 1.7}, "mean_interband_ε2_from_800_to_2500_nm": 71}, "ground_state": {"method": "r²SCAN", "program": "dft", "energy_above_hull_meV_per_atom": 29, "magnetic_order": "none"}, "notes_on_the_results": {"notes": ["The free electrons' plasma energy is 7.94 eV (8.5 at 23° from b, 7.9 at 35° from c and 7.4 nearly perpendicular to the bc plane). The plasmon is given for light polarised in the direction in which the crystal conducts best. That polarisation's ε₁ first rises through zero at 8.04 eV, but with an ε₂ of 3.1 that is too damped to count as a plasmon. With such a loss a zero counts only if its width is under a fifth of its energy, and this one's width is 4.95 eV. That polarisation has no plasmon up to 24 eV.", "For light polarised in the direction in which the crystal conducts best, the ε₂ of the transitions between bands is already over 1 at 0.3 eV, the lowest energy that is looked at, so no onset is given.", "The absorption of a small sphere of it in water has no strong, clear peak between 0.5 and 5 eV, but rises to 52 μm² per μm³ by 5 eV. The sphere's plasmon needs ε₁ near −3.5 and a small ε₂."]}, "run_times": {"this_property": ["r²SCAN single point with independent-particle optics (10 atoms, 486 k-points, 183 bands, k·p interpolation between the k-points): 2.6 min on 16 vCPUs (AMD EPYC)."]}}